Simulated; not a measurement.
{"series": "A molecule breaks one of a surface atom's bonds (the etchant: X₂; the proton's relay: none; the surface: Si(100)-(2×1), with one X on each dimer atom; the site: 1; the bond: to *Si (a back bond); the atom's end groups: X; the atom's bonds to the solid: 3; the strain, in %: -2)", "what_changes": "the halogen X", "about": "These values are gathered from the members' own records, and the series may have further members that aren't given here. A pair of members is compared in the methods that have both. The methods disagree on it if two put it in opposite orders, each by more than any stated margin, and it's otherwise too close to tell if one is within that margin. Signs are counted likewise. A percentage is null where the mean size is within the margin. Agreement between methods doesn't show that they're right.", "quantities": [{"quantity": "the adsorption energy, in eV"}, {"quantity": "the reaction energy, in eV", "methods_and_checks": ["Plane-wave PAW DFT on slabs in VASP 6.6.1, with no zero-point terms. A learned potential proposed the structures, r²SCAN+rVV10 converged them, and any other method is a single point on those. Where 17 saddles from the same search were set against experiments, mostly for small molecules on silicon and metals, r²SCAN+rVV10's energy from the gas was off by 0.38 eV on average (70% of their mean size), and too low in 16. Against seven measured activation energies of eliminations from silanes, halodisilanes and germanes in the gas, r²SCAN+rVV10 with zero-point terms was off by 0.18 eV on average (8%), and missed our mark on the changes between like reactions (0.28 eV off, or about 100% of their mean size). On those molecules ωB97M-V (7%) and CCSD(T) (5%) met our marks. The highest step of one atom's removal didn't predict the measured activation energies of eight whole etches of Si and SiO₂, and missed our mark. Three of those, all by halogens or their atoms, had a stage for which no path to a stable product was found, and the other five were off by 0.8 eV on average (about 80%). These checks, and any counts of repeated searches, are from calculations in our DFT code, another code. The quickest 26 of 28 steps that were searched afresh in both codes had the same sort of outcome, though in one a search found only a part of the path. Their r²SCAN+rVV10 barriers and other energies differed by a mean 0.018 eV (under 2%), and by at most 0.05 eV but for two reaction energies (0.13 and 0.28 eV), whose searches probably found different products. The other 2 weren't compared. RPBE has no dispersion term, so can put a state that dispersion binds, as it does a large adsorbed molecule, far too high. The methods' agreement is therefore also counted without it."], "agreement": {"margin": 0.03, "all methods but RPBE": {"on_each_pair's_order": {"agree": 1, "disagree": 0}}, "all methods": {"on_each_pair's_order": {"agree": 1, "disagree": 0}}, "HSE06-D3(BJ) against r²SCAN+rVV10": {"on_each_pair's_order": {"agree": 1, "disagree": 0}, "mean_difference": 0.235, "mean_absolute_difference_as_percent_of_the_mean_size": 5.6}, "rev-vdW-DF2 against r²SCAN+rVV10": {"on_each_pair's_order": {"agree": 1, "disagree": 0}, "mean_difference": 0.235, "mean_absolute_difference_as_percent_of_the_mean_size": 5.6}, "RPBE against r²SCAN+rVV10": {"on_each_pair's_order": {"agree": 1, "disagree": 0}, "mean_difference": 1.31, "mean_absolute_difference_as_percent_of_the_mean_size": 31.2}}}]}